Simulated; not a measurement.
{"guest": "As", "face": "Rh(111)", "about": "As in place of Rh, from the face inwards. That bears on whether it gathers at the face of a growing film of Rh, or is buried in it. The face was cut from the crystal with a = 3.81 Å. In r²SCAN+rVV10 a thinner clean slab has a lower magnetic state, which isn't used.", "method": "Plane-wave PAW DFT in VASP 6.6.1, with its usual datasets at 450 eV. rev-vdW-DF2 made the structures, from the proposals of the learned potential PET-MAD. RPBE, BEEF-vdW and r²SCAN+rVV10 are single points on those, with all lengths scaled to each one's own lattice. The face is an ideal one, in a small cell with no other defect, and energies are electronic unless they say otherwise. The slab is Rh54, 10.9 Å thick with its lowest 18 atoms held, in a cell of 0.56 nm² by 24.5 Å. Its k-mesh is 3×3 for structures and 4×4 shifted for energies, which are extrapolated from a Gaussian smearing of 0.2 eV, and have a dipole correction. The slab's runs have no spin, and each state was tested for a magnet from one start in rev-vdW-DF2. Against rev-vdW-DF2's, lengths are +1.2% in RPBE, +1.2% in BEEF-vdW, -0.3% in r²SCAN+rVV10. The guest is counted from AsH3 less 3/2 H2, in the gas, and the atom that it replaces from solid Rh.", "search": "One Rh atom was replaced in each of 3 of its planes. At each site, PET-MAD relaxed 32 starts up to 1.5 Å off the site, and DFT the lowest one or two that stayed within 2.4 Å of it and left the other atoms on theirs. Any structure in which whole planes of the film had slid was set aside, even if lower, since these values are for the unfaulted film. The guest may be lower between the atoms, on top of the face, or where a neighbour has filled the site, none of which is sought here, and nor is any barrier.", "known_errors": ["Our check against measurements, mostly quoted ones, had only lone atoms in pure metals, with no halogen and only two on a lattice site. It added the interstitials' zero-point energies. For the deepest H's energy against the enthalpy of solution in the bulk, in 14 cases (H), rev-vdW-DF2 was off by a mean 0.11 eV (24% of their mean size), and by 21% in the changes between them, which met our mark. The first figure is 42% in RPBE, 52% in BEEF-vdW and 23% in r²SCAN+rVV10. For the face's state against the deepest, beside the enthalpy of segregation, in 15 cases (C, S, Si and H), rev-vdW-DF2 was off by a mean 0.29 eV (23% of their mean size), and by 56% in the changes between them, which missed our mark. The first figure is 25% in RPBE, 25% in BEEF-vdW and 30% in r²SCAN+rVV10. Those on a lattice site were off by 0.70 eV (50%) and 0.75 eV (79%), against measurements that we had marked beforehand as weak.", "In random samples, the differences between a case's states and tops moved by a mean 0.01 eV (1% of their mean size) and at most 0.10 eV, in 174 cases, with two more k-points each way in rev-vdW-DF2. Lone atoms' formation energies then moved by a mean 0.01 eV (1% of their mean size) and at most 0.14 eV, in 171 cases. The Bader charges' grid wasn't tested.", "Our DFT code, a second code with its own datasets, differed on the energies between states and tops by a mean 0.02 eV (1% of their mean size) and at most 0.14 eV, in 122 cases, and in r²SCAN+rVV10 by a mean 0.02 eV (1% of their mean size) and at most 0.15 eV, in 122 cases. It didn't repeat the formation energies.", "On lattice sites, a larger slab moved those differences in rev-vdW-DF2 by a mean 0.11 eV (13% of their mean size) and at most 0.53 eV, in 18 cases, and the formation energies by a mean 0.09 eV (5% of their mean size) and at most 0.59 eV, in 20 cases.", "Between the atoms, a larger slab moved those differences in rev-vdW-DF2 by a mean 0.08 eV (4% of their mean size) and at most 0.37 eV, in 9 cases, and the formation energies by a mean 0.05 eV (4% of their mean size) and at most 0.20 eV, in 9 cases.", "With three times the starts, on the same potential, 1 of 119 states and 1 of 15 tops were new or over 0.05 eV lower."], "sites": [{"site_under_the_outermost_atoms_Å": 0.0, "the_guest_lies": "in the site", "formation_energy_eV": {"rev-vdW-DF2": -2.24, "RPBE": -1.68, "BEEF-vdW": -2.07, "r²SCAN+rVV10": -2.2, "range": "0.56 eV, 27% of their mean size", "signs": "agree"}, "energy_over_that_at_4.3_Å_eV": {"rev-vdW-DF2": -1.46, "RPBE": -1.35, "BEEF-vdW": -1.31, "r²SCAN+rVV10": -1.54, "range": "0.23 eV, 16% of their mean size", "signs": "agree"}, "in_rev-vdW-DF2": {"move_off_the_site_Å": 0.01, "height_over_the_clean_face's_outermost_atoms_Å": 0.01, "nearest_neighbours_Å": {"Rh": [2.67, 2.67, 2.67, 2.71, 2.71, 2.71, 2.71, 2.71, 2.71]}, "bader_charge_e": 0.07, "largest_move_of_a_film_atom_Å": 0.02, "it_and_its_neighbours_Å": "As 0.00 0.00 0.01; Rh 1.34 0.77 -2.16; Rh -1.34 0.77 -2.16; Rh 0.00 -1.55 -2.16; Rh 2.71 -0.01 0.01; Rh -1.35 2.35 0.01; Rh 1.35 2.35 0.01; Rh 1.36 -2.35 0.01; Rh -1.36 -2.34 0.01; Rh -2.71 -0.01 0.01"}}, {"site_under_the_outermost_atoms_Å": 2.2, "the_guest_lies": "in the site", "formation_energy_eV": {"rev-vdW-DF2": -0.97, "RPBE": -0.53, "BEEF-vdW": -0.95, "r²SCAN+rVV10": -0.88, "range": "0.44 eV, 53% of their mean size", "signs": "agree"}, "energy_over_that_at_4.3_Å_eV": {"rev-vdW-DF2": -0.19, "RPBE": -0.2, "BEEF-vdW": -0.19, "r²SCAN+rVV10": -0.23, "range": "0.04 eV, 20% of their mean size", "signs": "agree"}, "in_rev-vdW-DF2": {"move_off_the_site_Å": 0.06, "height_over_the_clean_face's_outermost_atoms_Å": -2.1, "nearest_neighbours_Å": {"Rh": [2.61, 2.61, 2.61, 2.68, 2.69, 2.69, 2.69, 2.69, 2.69, 2.73, 2.74, 2.74]}, "bader_charge_e": 0.29, "largest_move_of_a_film_atom_Å": 0.01, "it_and_its_neighbours_Å": "As 0.00 0.00 -2.10; Rh -1.34 -0.77 0.00; Rh 1.34 -0.77 0.01; Rh 0.00 1.55 0.01; Rh 1.34 2.32 -2.16; Rh 2.68 0.00 -2.16; Rh -1.34 2.33 -2.16; Rh -2.69 0.00 -2.16; Rh 1.34 -2.33 -2.16; Rh -1.34 -2.33 -2.16; Rh 0.00 -1.56 -4.35; Rh -1.35 0.78 -4.35; Rh 1.35 0.78 -4.35"}}, {"site_under_the_outermost_atoms_Å": 4.3, "the_guest_lies": "in the site", "formation_energy_eV": {"rev-vdW-DF2": -0.78, "RPBE": -0.33, "BEEF-vdW": -0.76, "r²SCAN+rVV10": -0.66, "range": "0.45 eV, 71% of their mean size", "signs": "agree"}, "in_rev-vdW-DF2": {"move_off_the_site_Å": 0.01, "height_over_the_clean_face's_outermost_atoms_Å": -4.35, "nearest_neighbours_Å": {"Rh": [2.69, 2.69, 2.69, 2.69, 2.69, 2.69, 2.71, 2.71, 2.71, 2.71, 2.71, 2.71]}, "bader_charge_e": 0.2, "largest_move_of_a_film_atom_Å": 0.04, "it_and_its_neighbours_Å": "As 0.00 0.00 -4.35; Rh 1.34 2.33 -4.33; Rh 2.69 0.00 -4.33; Rh 1.35 -2.33 -4.33; Rh -1.34 2.33 -4.33; Rh -1.35 -2.33 -4.33; Rh -2.69 0.00 -4.33; Rh 1.35 0.78 -6.56; Rh -1.35 0.78 -6.56; Rh 0.00 -1.56 -6.56; Rh 1.34 -0.77 -2.12; Rh 0.00 1.55 -2.12; Rh -1.34 -0.77 -2.12"}}], "run_times": ["rev-vdW-DF2 single points on a crystal at several volumes in VASP (1 atoms): 361 s on 16 vCPUs (AMD EPYC).", "RPBE single points on a crystal at several volumes in VASP (1 atoms): 28 s on 16 vCPUs (Intel Xeon).", "BEEF-vdW single points on a crystal at several volumes in VASP (1 atoms): 242 s on 16 vCPUs (Intel Xeon).", "r²SCAN+rVV10 single points on a crystal at several volumes in VASP (1 atoms): 82 s on 16 vCPUs (AMD EPYC).", "a search with the learned potential PET-MAD, 4 runs (54 atoms): 31 to 89 s each on 16 vCPUs (AMD EPYC, Intel Xeon).", "rev-vdW-DF2 relaxation of a slab in VASP, with the learned potential PET-MAD choosing the steps, 5 runs (54 atoms): 1,055 to 1,322 s each on 16 vCPUs (AMD EPYC).", "rev-vdW-DF2 single point on a slab in VASP, with Bader's charges by critic2, 4 runs (54 atoms): 592 to 1,159 s each on 16 vCPUs (AMD EPYC).", "RPBE, BEEF-vdW and r²SCAN+rVV10 single points on a slab in VASP, 4 runs (54 atoms): 2,144 to 6,603 s each on 16 vCPUs (AMD EPYC).", "rev-vdW-DF2 test for spin in VASP, 4 runs (54 atoms): 2,283 to 7,492 s each on 16 vCPUs (AMD EPYC, Intel Xeon).", "rev-vdW-DF2 relaxation of a molecule, and its single points in four functionals, in VASP, 2 runs (2 to 4 atoms): 132 to 254 s each on 16 vCPUs (AMD EPYC)."]}